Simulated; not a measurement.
{"formula": "NbFeSb", "space_group": "F-43m", "property": "sound speeds, the Debye temperature, and rough estimates of the thermal conductivity", "method": {"name": "Christoffel's equation for sound, starting from the crystal as relaxed in optB88-vdW", "program": "VASP 6.6.1", "run_in": "optB88-vdW", "by_quantity": ["Debye temperature, longitudinal speed of sound, transverse speed of sound: optB88-vdW, from the elastic constants"], "in_general": "The elastic constants, from strained cells in the ground state's own method, give the speeds and the Debye temperature. Cahill's model gives the conductivity of a glass, and Slack's formula a rough one for the crystal, with no scattering calculated and the anharmonicity guessed from Poisson's ratio. In our test on 51 measured crystals, with r²SCAN's elastic constants, Slack's was typically off by a factor of 2.6, either way. The ground state's own program gives the stresses. Our own scripts fit the elastic constants to them, and apply the published formulas."}, "structure": {"cell": {"a": 5.956}, "sites": [["Nb", "4a", 0, 0, 0], ["Fe", "4c", 0.25, 0.25, 0.25], ["Sb", "4b", 0.5, 0.5, 0.5]], "relaxed_in": "optB88-vdW", "starting_structure": "a calculated one from the Materials Project"}, "values": {"longitudinal_sound_speed_of_a_polycrystal_in_km/s": 5.64, "shear_sound_speed_of_a_polycrystal_in_km/s": 3.03, "Debye_mean_of_the_sound_speeds_in_km/s": 3.36, "highest_sound_speed_in_any_direction_in_km/s": 6.02, "lowest_sound_speed_in_any_direction_in_km/s": 2.72, "acoustic_impedance_of_a_polycrystal_in_MRayl": 47.9, "Debye_temperature_from_the_elastic_constants_in_K": 384, "least_lattice_thermal_conductivity_at_300_K_by_Cahill's_model_in_W/(m_K)": 0.86, "lattice_thermal_conductivity_at_300_K_by_Slack's_formula_in_W/(m_K)": 21.5}, "notes_on_the_results": {"notes": ["Sound, from the elastic constants by VASP's optB88-vdW: in a polycrystal 5.64 km/s lengthwise and 3.03 in shear, from a bulk modulus of 166 GPa, a shear modulus of 77.9 GPa and a density of 8.50 g/cm³. Its acoustic impedance is 47.9 MRayl.", "The three waves' speeds in km/s are 6.02, 2.72 and 2.72 along a. Over all directions they range from 2.72 to 6.02.", "Debye temperature: 384 K, from a mean speed of 3.36 km/s, which is over the single crystal's directions and weights the slowest waves most.", "Cahill's model gives 0.86 W/(m K) at 300 K for the conductivity that its lattice would have as a glass, which is roughly the least that it could have.", "Slack's formula gives 21 W/(m K) at 300 K, for 3 atoms in the primitive cell and a Grüneisen parameter of 1.76, which is only guessed from Poisson's ratio, 0.30. No scattering of phonons was calculated."]}, "run_times": {"this_calculation": ["The learned potential PET-OMat, finite-difference Hessian to precondition DFT's relaxation, 2 runs (3 atoms): 11 s each on 4 vCPUs (AMD EPYC).", "VASP, optB88-vdW relaxation in a fixed cell for the elastic constants, 2 runs (3 atoms, 1,024 k-points, 3 steps): 2.5 to 2.7 min each on 16 vCPUs (Intel Xeon).", "Together these used 85 vCPU-minutes."]}}